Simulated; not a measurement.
{"formula": "C13H14N2O6", "space_group": "P1", "property": "refractive index and optical absorption", "method": {"name": "r²SCAN+rVV10 by independent particles, moved to HSE06's gap, without excitons, local fields, phonons or spin–orbit coupling", "program": "dft", "known_error": "In our tests on three crystals of molecules or rare-gas atoms the refractive index was 6 to 9% too high, partly because their relaxed cells are denser than the measured ones."}, "notes": ["Local fields, which are strong in a molecule or a molecular ion, would lower the index most along its bonds, and can halve the birefringence, though they hardly changed a carbonate's.", "The onsets rest on HSE06's gap, which is too narrow in such crystals, and leave out excitons, which lower a real edge and so take back much of that error, or reverse it. In our two tests, that gap lay 0.3 and 0.4 eV above the measured edge of absorption.", "Coordinates of k are in the reciprocal axes of the conventional cell."], "caution": "The crystal's structure or ground state is in some doubt; see the notes after the results.", "values": {"refractive_index_at_long_wavelengths": 1.85, "electronic_permittivity": 3.43, "refractive_index_at_589_nm": 2.17, "refractive_index_at_589_nm_by_polarisation": {"at 58° from a": 1.58, "at 36° from b": 1.88, "at 32° from a": 2.85}, "birefringence_at_long_wavelengths": 0.64, "birefringence_at_589_nm": 1.269, "abbe_number": null, "onset_of_direct_absorption_at_1_per_μm_eV": 2.4, "onset_above_band_gap_eV": 0.0, "onset_of_direct_absorption_at_10_per_μm_eV": 2.41, "direct_absorption_at_589_nm_per_μm": 0, "efficiency_of_an_ideal_solar_cell_0.5_μm_thick_by_direct_absorption_percent": 14.3}, "structure": {"cell": {"a": 5.457, "b": 8.091, "c": 8.032, "alpha": 96.52, "beta": 107.73, "gamma": 103.75}, "sites": [["C", "1a", 0, 0, 0], ["C", "1a", 0.0169, 0.8429, 0.0499], ["C", "1a", 0.1158, 0.0606, 0.8749], ["C", "1a", 0.1549, 0.7474, 0.9797], ["C", "1a", 0.1723, 0.269, 0.6944], ["C", "1a", 0.2543, 0.9636, 0.8052], ["C", "1a", 0.274, 0.8085, 0.8595], ["C", "1a", 0.4839, 0.4227, 0.2786], ["C", "1a", 0.5248, 0.1671, 0.372], ["C", "1a", 0.5558, 0.6742, 0.5219], ["C", "1a", 0.6236, 0.3386, 0.1722], ["C", "1a", 0.6499, 0.1834, 0.2369], ["C", "1a", 0.6784, 0.5922, 0.4001], ["H", "1a", 0.0638, 0.6221, 0.4767], ["H", "1a", 0.0844, 0.167, 0.5743], ["H", "1a", 0.1016, 0.3815, 0.6687], ["H", "1a", 0.1649, 0.6241, 0.0167], ["H", "1a", 0.3448, 1.0081, 0.7096], ["H", "1a", 0.2977, 0.4425, 0.1953], ["H", "1a", 0.3831, 0.7338, 0.8062], ["H", "1a", 0.3911, 0.303, 0.7374], ["H", "1a", 0.3742, 0.837, 0.415], ["H", "1a", 0.5012, 0.5827, 0.604], ["H", "1a", 0.7062, 0.7911, 0.6102], ["H", "1a", 0.7228, 0.681, 0.3124], ["H", "1a", 0.8477, 0.2125, 0.0127], ["H", "1a", 0.9213, 0.7972, 0.1425], ["O", "1a", 0.0812, 0.2121, 0.8338], ["O", "1a", 0.3215, 0.7138, 0.4202], ["O", "1a", 0.417, 0.3004, 0.3875], ["O", "1a", 0.5034, 0.0578, 0.4632], ["O", "1a", 0.7098, 0.3997, 0.0605], ["O", "1a", 0.91, 0.5559, 0.5048], ["N", "1a", 0.7732, 0.0722, 0.1915], ["N", "1a", 0.8701, 0.1051, 0.0666]], "relaxed_in": "r²SCAN+rVV10", "starting_structure": "a measured one from the Crystallography Open Database"}, "ground_state": {"method": "r²SCAN+rVV10", "program": "dft", "energy_above_hull_meV_per_atom": 278, "magnetic_order": "none"}, "notes_on_the_results": {"notes": ["Every transition is moved up by 0.66 eV, which makes the least direct gap 2.40 eV, as in HSE06. That is also its band gap.", "The transition across r²SCAN+rVV10's least direct gap, at the zone-boundary point k = (0, 0.5, 0), is weak: its Kane energy 2|p|²/m is 0.90 eV, as a mean over polarisations. No transition at that point up to 3.0 eV higher has a mean Kane energy of 1 eV. But absorption is strong just above that gap, so the transition across the least direct gap doesn't describe the edge.", "Some polarisation reaches 1 per μm at 2.40 eV, and each has done so by 3.14 eV. But they don't all reach it at once until 4.48 eV.", "Up to 9 eV, the mean ε₂, smoothed by 0.1 eV, has 6 peaks, of which the lowest in energy and the most prominent are 4.7 at 2.5 eV, 1.9 at 5.5 eV, 2.2 at 6.3 eV and 1.9 at 6.8 eV.", "The mean index doesn't rise from 656 nm to 486, where it is 2.05 and 2.02, so it has no Abbe number.", "Sunlight (AM1.5G) offers 7.5 mA/cm² above the band gap of 2.40 eV, of which a film 500 nm thick on a mirror, with no reflection at its front, absorbs 7.4. With only the radiative loss of a perfect absorber with that gap, a film's efficiency would be 14.3%.", "The remaining notes are on the crystal's structure and ground state.", "Its volume ends 7% smaller than in the measured structure from which it began. The calculation leaves out thermal and zero-point expansion.", "In our tests on crystals of molecules, so narrow a gap in r²SCAN+rVV10 was typically 25 to 40% narrower than HSE06's, which may itself be too narrow."]}, "run_times": {"this_property": ["HSE06 single point with band energies (35 atoms, 40 k-points, bands at 4 k-points): 29 s on 16 vCPUs (AMD EPYC).", "r²SCAN+rVV10 single point with independent-particle optics (35 atoms, 60 k-points, 137 bands, k·p interpolation between the k-points): 34 s on 16 vCPUs (AMD EPYC).", "r²SCAN+rVV10 single point with independent-particle optics (35 atoms, 60 k-points, 1 k-point for the optics, 45 empty bands): 33 s on 16 vCPUs (AMD EPYC).", "Together these used 26 vCPU-minutes."]}}